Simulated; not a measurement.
{"material": "amorphous SiO₂/largely crystalline HfO₂ with an oxide layer of Bi, at 10.9×10¹⁴ cations/cm²", "family": "thinner and thicker dipole layers between amorphous silica and largely crystalline hafnia", "design": {"dopant": "Bi", "codopant": null, "share": 50, "cations": 12}, "added_cations_1e14_per_cm2": {"Bi": 10.88}, "method": "Learned potentials made this structure. NEP89 quenched the two films, and PET-MAD relaxed them, and then, with every mass set to 25 u, melted the middle of the stack at 5000 K, held it at 3200 K for 4.5 ps, cooled it to 1400 K in 9 ps and then to 100 K, and relaxed it. r²SCAN at 500 eV (PAW, Γ point, dipole correction) then relaxed it for up to 12 steps, towards 0.12 eV/Å. Atoms tagged 0 stayed where the potentials put them, and those tagged 2 moved as one body. The undoped stacks' and crystalline oxides' values were calculated beforehand in the DFT code, with the same PAW files. A threshold shift is the vacuum step of a blank, which is the same stack with a layer of HfO₂, less this stack's. The blank's layer has as many cations as this one. What HSE06 adds to the blank is taken from a blank with eight. No cell was tested for whether bonds still join the silica to the hafnia.", "check_against_measurements": "At this dose the method failed its check. With La, Al and Y, mean shifts from the blank were 0.37 V off, where predicting no shift gives 0.29, though the three came out in the measured order. From the stack with no layer, which wasn't the check's zero, they were 0.20 V off. The measured values were interpolated or scaled from other doses, and the other elements and quantities are unchecked at this one. No measured shift was compared for Bi.", "limits": "There is no silicon channel, gate metal or fixed charge, and the layer was put at the interface by hand. The potentials have no explicit long-range electrostatics. PET-MAD's energies favour large dipoles more than r²SCAN's do, so it probably exaggerates differences between layers. The slab's free faces can set its gap. The melt's height is fixed by an assumed volume for each oxide, which the added thickness mostly repeats.", "note": "This is one small glass. Its step scatters from glass to glass by 0.6 to 1.2 V, depending on the layer, so only the mean of many is a prediction. A state's shares are as the DFT code divides it among the atoms, and another division would give other shares.", "zero_of_the_shifts": "The blank only adds HfO₂ to HfO₂, which should shift nothing, yet its vacuum step lies 0.41 ± 0.05 V from that of the stack with no layer, for an unknown cause. So the zero of these shifts is unsure by about that much, and those from the blank were mostly more negative than the measured ones.", "threshold_shift_of_all_cells_V": {"mean": -0.987, "standard_error": 0.062, "cells": 127, "mean_from_the_stack_with_no_layer": -0.577}, "r2SCAN": {"vacuum_step_hafnia_less_silica_eV": -0.625, "slab_gap_eV": 3.108, "highest_filled_state_shares": {"O": 0.93, "Si": 0.0, "Hf": 0.04, "Bi": 0.02}, "lowest_empty_state_shares": {"O": 0.45, "Si": 0.01, "Hf": 0.05, "Bi": 0.5}, "threshold_shift_V": -1.102, "largest_force_left_eV_per_angstrom": 0.084, "dopants": {"Bi": {"effective_coordination_number": 3.62, "oxygen_bond_angstrom": 2.184, "share_of_its_oxygens_on_Si": 0.33, "share_of_its_oxygens_on_Hf": 0.52}}, "Si_O_Si_bridges": 42, "oxygens_on_one_Si": 12, "O_O_bonds": 0}, "structure_from_the_learned_potentials": {"cell_angstrom": [10.5, 10.5, 31.0], "elements": "O O O Si O Si Si Si Si O O O Si O O Si O O Si O Si O O Si O Si O Si O Si O O O O O Si O O Si O Si O O O O O O Si O O O O O O O Si O Si Si Si Si O Si O O O O O Si O O O O Hf O Hf Hf O O O O O O O O O Hf Hf O O O Hf O Hf O O O O Hf O Hf O O O Hf O Hf Hf O O O O Hf Hf Hf O Hf Hf O Hf O O O Hf Hf Hf O O O Hf O Hf O O O O O O O O Hf O O O O Bi O O O Bi Bi O O O O O O Bi O Bi O Bi Bi Bi O O Bi O Bi Bi O Bi O O", "tags": "101001111001011111000011000010001111110101010010000100011110101101010100221221221222211121211122222122112111212212211112111122121221112121111222111111111111111111111111111111", "positions_angstrom": [[2.938, 5.708, 9.753], [8.64, 5.703, 7.451], [1.62, 9.732, 9.132], [5.654, 4.928, 6.641], [6.681, 10.021, 8.75], [6.077, 1.016, 9.05], [1.504, 2.628, 10.949], [0.112, 9.18, 12.877], [1.703, 4.887, 9.141], [6.353, 4.644, 8.087], [8.553, 8.902, 7.333], [10.279, 10.273, 14.04], [1.719, 0.686, 8.432], [8.124, 1.112, 12.376], [6.501, 5.723, 11.206], [0.344, 9.445, 10.08], [4.713, 0.994, 9.951], [3.112, 2.737, 11.288], [2.967, 1.622, 5.863], [2.766, 3.223, 5.552], [8.082, 9.222, 8.83], [2.188, 3.916, 7.921], [7.966, 7.939, 9.897], [4.3, 1.631, 11.414], [8.873, 7.211, 5.304], [7.969, 4.474, 8.298], [9.904, 9.843, 5.292], [2.728, 4.519, 6.505], [9.014, 6.103, 11.662], [0.227, 0.651, 5.833], [0.451, 7.987, 6.673], [4.494, 1.259, 5.369], [0.62, 2.314, 12.236], [9.387, 10.001, 9.524], [8.437, 4.478, 9.792], [3.338, 7.269, 9.384], [1.393, 1.656, 9.67], [5.761, 8.33, 11.814], [8.563, 2.838, 5.91], [5.652, 2.299, 12.054], [8.208, 5.837, 5.88], [7.142, 1.874, 9.978], [2.876, 1.287, 7.457], [7.856, 3.637, 12.081], [8.455, 3.114, 7.524], [5.592, 3.574, 5.776], [2.734, 7.867, 18.163], [9.53, 8.482, 6.119], [0.432, 0.506, 7.448], [6.58, 5.996, 5.833], [1.726, 0.815, 5.17], [1.166, 8.049, 13.347], [4.114, 5.325, 6.767], [0.811, 6.047, 8.459], [7.326, 1.817, 5.494], [9.102, 7.6, 11.035], [3.812, 0.502, 12.423], [7.209, 2.184, 11.591], [5.372, 6.888, 11.143], [1.43, 6.865, 7.207], [7.23, 1.849, 16.587], [1.761, 5.754, 6.056], [7.923, 5.008, 11.212], [1.024, 4.086, 10.361], [8.563, 4.352, 5.224], [0.911, 7.162, 19.942], [5.712, 1.647, 7.608], [4.968, 7.142, 9.565], [5.797, 2.002, 6.037], [2.878, 8.163, 10.654], [2.737, 7.598, 7.838], [9.898, 2.016, 5.529], [8.139, 3.027, 24.016], [9.613, 10.026, 25.401], [6.686, 1.219, 22.124], [9.614, 3.026, 25.401], [1.775, 8.276, 24.297], [4.173, 4.703, 22.147], [0.408, 4.774, 25.768], [2.888, 6.526, 24.013], [6.427, 6.641, 20.209], [5.609, 6.528, 23.819], [8.467, 1.277, 25.829], [3.216, 4.776, 25.827], [8.137, 6.529, 24.017], [6.748, 4.806, 22.149], [0.244, 2.907, 21.621], [0.153, 6.621, 21.739], [0.408, 8.277, 25.771], [5.561, 8.34, 17.549], [5.608, 10.026, 23.82], [2.708, 1.142, 20.252], [3.554, 3.036, 20.118], [8.001, 8.134, 20.577], [0.362, 3.025, 23.813], [5.657, 1.276, 25.776], [2.891, 3.026, 24.012], [8.468, 8.278, 25.829], [4.362, 3.025, 25.403], [3.296, 0.649, 18.119], [7.026, 1.277, 24.305], [3.215, 1.277, 25.826], [0.486, 9.335, 17.31], [7.998, 8.54, 16.036], [7.027, 4.777, 24.303], [5.191, 5.997, 16.486], [5.15, 6.385, 21.785], [5.34, 9.939, 21.738], [0.359, 10.025, 23.814], [7.669, 5.301, 18.208], [0.36, 6.527, 23.814], [8.469, 4.779, 25.828], [5.165, 10.036, 18.395], [7.024, 8.278, 24.306], [1.778, 4.774, 24.297], [4.178, 1.188, 21.725], [7.571, 4.863, 20.148], [0.067, 10.023, 21.651], [9.151, 3.513, 20.434], [4.359, 10.026, 25.404], [9.152, 9.881, 20.083], [8.386, 7.919, 18.488], [0.99, 4.769, 22.03], [2.715, 8.202, 20.4], [1.776, 1.277, 24.297], [9.613, 6.527, 25.4], [6.761, 8.392, 22.19], [5.657, 4.776, 25.773], [1.476, 9.954, 20.211], [4.36, 6.525, 25.403], [5.612, 3.025, 23.819], [7.125, 6.874, 17.132], [0.937, 2.277, 19.733], [6.482, 9.831, 19.966], [3.215, 8.276, 25.825], [1.532, 8.208, 22.153], [0.408, 1.277, 25.768], [3.984, 9.844, 20.07], [9.471, 8.34, 22.021], [3.632, 6.354, 20.253], [5.127, 3.055, 21.73], [2.887, 10.026, 24.013], [8.136, 10.027, 24.016], [5.656, 8.276, 25.778], [8.499, 2.156, 17.558], [6.001, 4.778, 14.871], [6.251, 0.862, 17.46], [2.94, 6.101, 14.652], [8.954, 6.258, 20.764], [0.867, 6.962, 17.883], [7.929, 1.442, 20.362], [5.196, 8.88, 14.685], [4.226, 6.298, 12.183], [0.8, 1.882, 16.676], [7.73, 0.94, 15.289], [1.729, 4.915, 18.204], [9.148, 8.542, 12.384], [8.95, 9.812, 17.652], [7.597, 5.929, 15.401], [1.944, 0.194, 16.542], [6.412, 3.145, 16.089], [3.884, 7.612, 15.978], [3.727, 4.745, 18.861], [7.222, 9.454, 14.313], [0.65, 10.016, 11.576], [9.496, 1.281, 21.884], [9.654, 1.769, 13.709], [0.046, 7.844, 10.321], [2.171, 6.107, 12.764], [3.83, 8.934, 12.58], [4.18, 8.223, 21.919], [10.466, 3.254, 18.063], [6.31, 3.222, 20.095], [1.554, 1.324, 22.081]]}, "structure_after_r2SCAN": {"cell_angstrom": [10.5, 10.5, 31.0], "elements": "O O O Si O Si Si Si Si O O O Si O O Si O O Si O Si O O Si O Si O Si O Si O O O O O Si O O Si O Si O O O O O O Si O O O O O O O Si O Si Si Si Si O Si O O O O O Si O O O O Hf O Hf Hf O O O O O O O O O Hf Hf O O O Hf O Hf O O O O Hf O Hf O O O Hf O Hf Hf O O O O Hf Hf Hf O Hf Hf O Hf O O O Hf Hf Hf O O O Hf O Hf O O O O O O O O Hf O O O O Bi O O O Bi Bi O O O O O O Bi O Bi O Bi Bi Bi O O Bi O Bi Bi O Bi O O", "tags": "101001111001011111000011000010001111110101010010000100011110101101010100221221221222211121211122222122112111212212211112111122121221112121111222111111111111111111111111111111", "positions_angstrom": [[2.978, 5.624, 9.704], [8.64, 5.703, 7.451], [1.655, 9.73, 9.129], [5.654, 4.928, 6.641], [6.681, 10.021, 8.75], [6.077, 1.019, 9.045], [1.432, 2.624, 10.95], [0.06, 9.261, 12.836], [1.686, 4.864, 9.13], [6.353, 4.644, 8.087], [8.553, 8.902, 7.333], [10.206, 10.366, 13.971], [1.719, 0.686, 8.432], [8.028, 1.16, 12.31], [6.508, 5.832, 11.231], [0.35, 9.447, 10.051], [4.714, 1.01, 9.952], [3.046, 2.741, 11.26], [2.967, 1.622, 5.863], [2.766, 3.223, 5.552], [8.082, 9.222, 8.83], [2.188, 3.916, 7.921], [7.944, 7.942, 9.88], [4.311, 1.735, 11.378], [8.873, 7.211, 5.304], [7.969, 4.474, 8.298], [9.904, 9.843, 5.292], [2.728, 4.519, 6.505], [9.034, 6.143, 11.659], [0.227, 0.651, 5.833], [0.451, 7.987, 6.673], [4.494, 1.259, 5.369], [0.55, 2.324, 12.234], [9.391, 10.006, 9.499], [8.41, 4.534, 9.796], [3.293, 7.219, 9.384], [1.347, 1.655, 9.657], [5.684, 8.441, 11.783], [8.563, 2.838, 5.91], [5.627, 2.546, 11.901], [8.208, 5.837, 5.88], [7.145, 1.915, 9.916], [2.876, 1.287, 7.457], [7.868, 3.692, 12.061], [8.455, 3.114, 7.524], [5.592, 3.574, 5.776], [2.3, 7.557, 17.576], [9.53, 8.482, 6.119], [0.432, 0.506, 7.448], [6.58, 5.996, 5.833], [1.726, 0.815, 5.17], [1.104, 8.149, 13.351], [4.114, 5.325, 6.767], [0.811, 6.047, 8.459], [7.326, 1.817, 5.494], [9.09, 7.628, 11.01], [4.019, 0.648, 12.501], [7.19, 2.273, 11.52], [5.337, 6.963, 11.174], [1.43, 6.865, 7.207], [6.862, 1.74, 16.26], [1.761, 5.754, 6.056], [7.912, 5.075, 11.222], [0.972, 4.085, 10.339], [8.563, 4.352, 5.224], [0.469, 6.919, 19.427], [5.712, 1.647, 7.608], [4.915, 7.2, 9.597], [5.797, 2.002, 6.037], [2.688, 7.974, 10.68], [2.737, 7.598, 7.838], [9.898, 2.016, 5.529], [7.613, 2.801, 23.526], [9.087, 9.8, 24.91], [6.172, 1.011, 21.646], [9.088, 2.8, 24.911], [1.249, 8.05, 23.807], [3.688, 4.502, 21.62], [-0.118, 4.548, 25.278], [2.362, 6.3, 23.523], [5.978, 6.418, 19.679], [5.083, 6.302, 23.329], [7.941, 1.052, 25.339], [2.69, 4.55, 25.337], [7.611, 6.304, 23.527], [6.266, 4.601, 21.645], [-0.24, 2.684, 21.159], [-0.315, 6.394, 21.244], [-0.118, 8.051, 25.281], [5.192, 8.174, 17.146], [5.082, 9.801, 23.33], [2.235, 0.914, 19.75], [3.064, 2.805, 19.638], [7.542, 7.907, 20.107], [-0.164, 2.8, 23.323], [5.131, 1.05, 25.286], [2.365, 2.801, 23.522], [7.942, 8.053, 25.339], [3.836, 2.799, 24.913], [2.842, 0.464, 17.644], [6.5, 1.052, 23.814], [2.689, 1.051, 25.336], [0.094, 9.118, 16.866], [7.683, 8.36, 15.612], [6.501, 4.551, 23.813], [4.754, 5.804, 16.206], [4.698, 6.172, 21.278], [4.846, 9.721, 21.252], [-0.167, 9.799, 23.324], [7.356, 5.114, 17.69], [-0.166, 6.301, 23.324], [7.943, 4.553, 25.338], [4.738, 9.883, 17.923], [6.498, 8.052, 23.816], [1.252, 4.549, 23.807], [3.678, 0.951, 21.23], [7.119, 4.648, 19.626], [-0.41, 9.811, 21.175], [8.704, 3.328, 19.966], [3.833, 9.8, 24.914], [8.674, 9.684, 19.644], [7.996, 7.722, 18.039], [0.515, 4.545, 21.556], [2.254, 7.982, 19.93], [1.25, 1.051, 23.807], [9.087, 6.301, 24.91], [6.258, 8.145, 21.69], [5.131, 4.55, 25.283], [1.004, 9.721, 19.729], [3.834, 6.299, 24.913], [5.086, 2.8, 23.329], [6.73, 6.695, 16.67], [0.44, 2.028, 19.25], [6.019, 9.656, 19.5], [2.689, 8.05, 25.335], [1.053, 7.975, 21.654], [-0.118, 1.051, 25.278], [3.517, 9.603, 19.563], [9.004, 8.109, 21.54], [3.207, 6.167, 19.722], [4.628, 2.842, 21.229], [2.361, 9.801, 23.523], [7.61, 9.802, 23.526], [5.13, 8.05, 25.288], [8.049, 2.038, 17.333], [5.417, 4.609, 14.474], [5.832, 0.735, 17.037], [2.569, 5.89, 14.4], [8.487, 6.037, 20.288], [0.384, 6.697, 17.369], [7.453, 1.222, 19.905], [4.939, 9.105, 14.474], [4.226, 6.36, 12.231], [0.288, 1.688, 16.18], [7.567, 0.835, 15.064], [1.318, 4.713, 17.677], [9.117, 8.607, 12.322], [8.572, 9.626, 17.234], [7.01, 5.854, 14.836], [1.483, 0.006, 16.042], [6.101, 3.009, 15.65], [3.47, 7.431, 15.686], [3.301, 4.516, 18.375], [6.985, 9.463, 13.962], [0.649, 10.048, 11.531], [9.006, 1.07, 21.434], [9.514, 1.86, 13.718], [0.025, 7.854, 10.286], [2.045, 6.267, 12.427], [3.777, 9.107, 12.624], [3.688, 8.002, 21.441], [10.002, 3.078, 17.645], [5.81, 3.052, 19.59], [1.059, 1.096, 21.591]]}, "run_times": ["melt and quench of 2 cells with the learned potential PET-MAD, 64 runs (174 atoms): 2,103 to 5,799 s each on 4 vCPUs (AMD EPYC, Intel Xeon).", "r²SCAN relaxation, 127 runs (174 atoms): 125 to 728 s each on 16 vCPUs (AMD EPYC, Intel Xeon).", "HSE06 single point, 4 runs (174 atoms): 515 to 901 s each on 16 vCPUs (AMD EPYC)."]}